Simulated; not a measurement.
{"formula": "BaPtCuSb2", "space_group": "P4/nmm", "property": "plasma frequency and Fermi velocity", "method": {"name": "r²SCAN", "program": "The DFT code and BoltzTraP2 26.3.1", "known_error": "In our tests on 28 metals, its plasma frequencies missed the measured ones by 13% in the median and were mostly too high, most of all in the magnets Fe and FeSn, at 1.7 and 2.6 times the measured."}, "notes": ["BoltzTraP2 interpolated the bands from 576 irreducible k-points. The sums over the Fermi surface are at 300 K, without spin–orbit coupling. The plasma frequency is Drude's, unscreened. All electrons are taken to have one mean free path λ, which isn't calculated. Correlations that make electrons heavier are left out."], "values": {"plasma_frequency_eV": 3.86, "rms_fermi_velocity_1e5_m_per_s": 6.41, "resistivity_times_mean_free_path_1e-16_ohm_m2": 22.4, "lowest_plasma_frequency_eV": 2.38, "highest_plasma_frequency_eV": 4.41, "resistivity_times_mean_free_path_along_best_axis_1e-16_ohm_m2": 17.6, "resistivity_times_mean_free_path_along_worst_axis_1e-16_ohm_m2": 49.2}, "structure": {"origin_choice": 2, "cell": {"a": 4.738, "c": 10.737}, "sites": [["Ba", "2c", 0.25, 0.25, 0.2422], ["Pt", "2c", 0.25, 0.25, 0.6203], ["Cu", "2a", 0.75, 0.25, 0], ["Sb", "2b", 0.75, 0.25, 0.5], ["Sb", "2c", 0.25, 0.25, 0.8743]], "relaxed_in": "r²SCAN", "starting_structure": "a calculated one from the Open Quantum Materials Database"}, "ground_state": {"method": "r²SCAN", "program": "dft", "energy_above_hull_meV_per_atom": 4, "magnetic_order": "none"}, "notes_on_the_results": {"notes": ["The plasma frequency is 4.41 eV in the ab plane and 2.38 along c, with a root mean square of 3.86. On their own k-mesh, these sums have 0.33 states per eV and atom at the Fermi level.", "The resistivity times λ is 17.6 × 10⁻¹⁶ Ω m² in the ab plane and 49.2 along c, with a harmonic mean of 22.4."]}, "run_times": {"this_property": ["r²SCAN single point with band energies (10 atoms, 196 k-points, bands at 40 k-points): 22 s on 4 vCPUs (AMD EPYC).", "r²SCAN single point with band energies, 6 runs (10 atoms, 196 k-points): from 9 s (bands at 98 k-points) to 28 s (bands at 320 k-points) on 16 vCPUs (AMD EPYC), summing to 2.1 min.", "BoltzTraP2, band interpolation and Boltzmann transport, 4 runs (10 atoms): from 4 s (5 bands, 40 irreducible k-points) to 6 s (6 bands, 576 irreducible k-points) on 4 vCPUs (AMD EPYC), summing to 20 s.", "Together these used 37 vCPU-minutes."]}}